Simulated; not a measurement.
{"formula": "MgMnSiO4", "space_group": "Pnma", "property": "band gap", "method": {"name": "HSE06, without phonons or spin–orbit coupling", "program": "dft", "known_error": "We have no test on such salts of divalent manganese, and in our tests on ten ionic halides without moments, to which it gave 4 to 6 eV, HSE06 was 1.1 to 2.6 eV narrower than the measured band gap."}, "notes": ["Excitations within a partly filled d shell can absorb light far below this gap.", "Coordinates of k are in the reciprocal axes of the conventional cell.", "The remaining notes are on the crystal's structure and ground state.", "r²SCAN+U can choose the wrong magnetic order, or give one to a crystal that really has none."], "values": {"band_gap_eV": 4.55, "gap_type": "indirect", "valence_top_at": "zone-boundary point k = (0, 0, 0.5)", "conduction_bottom_at": "Γ", "least_direct_gap_eV": 4.61, "least_direct_gap_at": "Γ", "sizes_of_the_largest_moments_within_atomic_spheres_μB": {"Mn": 4.25}}, "structure": {"cell": {"a": 10.541, "b": 6.136, "c": 4.787}, "sites": [["Mg", "4a", 0, 0, 0], ["Mn", "4c", 0.221, 0.25, 0.4852], ["Si", "4c", 0.4108, 0.25, 0.9212], ["O", "4c", 0.0515, 0.25, 0.7338], ["O", "4c", 0.4159, 0.25, 0.2585], ["O", "8d", 0.1567, 0.537, 0.2766]], "relaxed_in": "r²SCAN+U (U = 1.7 eV on Mn)", "starting_structure": "a calculated one from the Materials Project"}, "ground_state": {"method": "r²SCAN+U", "program": "dft", "energy_above_hull_meV_per_atom": 0, "band_gap_eV": 3.59, "magnetic_order": "antiferromagnetic"}, "run_times": {"this_property": ["HSE06 single point with band energies (28 atoms, 16 k-points, bands at 4 k-points, spin-polarised): 83 s on 16 vCPUs (Intel Xeon)."]}}